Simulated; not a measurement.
{"formula": "CaAu2In", "space_group": "P6_3/mmc", "property": "electric field gradients and quadrupole couplings", "method": {"name": "r²SCAN", "program": "dft", "known_error": "These runs use's own PAW data, which differ from the ground state's."}, "notes": ["The gradients are for atoms at rest. Vzz is the tensor's principal value of largest size. A coupling is the size of eQVzz/h, for the isotope's tabulated quadrupole moment Q (Stone, IAEA, INDC(NDS)-0833, 2021).", "Spin–orbit coupling is left out, which can move the gradients at and beside Au and In. In our tests it moved some heavy elements' by next to nothing, and Bi's in Bi₂Se₃ by over half."], "caution": "Some of these results are doubtful; see the notes after them.", "values": {"sites": {"Ca": {"Vzz_1e21_V_per_m2": -0.92, "asymmetry": 0.0, "isotope": "43Ca", "quadrupole_coupling_size_MHz": 0.904, "highest_NQR_line_MHz": 0.194}, "Au": {"Vzz_1e21_V_per_m2": -2.52, "asymmetry": 0.0, "Vzz_axis": "along c (along its bonds to Au and Ca)", "isotope": "197Au", "quadrupole_coupling_size_MHz": 33.3, "highest_NQR_line_MHz": 16.7}, "In": {"Vzz_1e21_V_per_m2": 17.7, "asymmetry": 0.0, "isotope": "115In", "quadrupole_coupling_size_MHz": 330, "highest_NQR_line_MHz": 55.0}}}, "structure": {"cell": {"a": 4.73, "c": 9.171}, "sites": [["Ca", "2c", "1/3", "2/3", 0.25], ["Au", "4f", "1/3", "2/3", 0.5905], ["In", "2a", 0, 0, 0]], "relaxed_in": "r²SCAN", "starting_structure": "a calculated one from the Open Quantum Materials Database"}, "ground_state": {"method": "r²SCAN", "program": "dft", "energy_above_hull_meV_per_atom": 1, "magnetic_order": "none"}, "notes_on_the_results": {"notes": ["At Au, a coarser mesh of k-points changes the gradient by 16%.", "By Löwdin's projections in the DFT code, Au's d orbitals hold 9.68 electrons, and dxy + dx²−y² − (dxz + dyz)/2 − dz² is −0.03, with z along the axis of Vzz. These counts move charge from anions to cations, so they compare only between sites with like neighbours, and to about 0.03 electron. A positive imbalance makes Vzz more positive, but uneven p orbitals, which aren't counted, often outweigh it.", "The gradient at Au is less sure than the known error says. Those of linear gold(I) were 11 to 38% too small, and those of square-planar gold(III) up to 1.9 mm/s off, most of all where the measured one is near zero.", "At Ca and In, a coarser mesh of k-points may change the gradient by up to a quarter, or by 0.04 × 10²¹ V/m² where it is small.", "The remaining notes are on the crystal's structure and ground state.", "Learned potentials relaxed some other structures of this formula and put them higher, and DFT didn't calculate them, so one may still be lower."]}, "run_times": {"this_property": ["r²SCAN single point with electric field gradients (8 atoms, 2,601 k-points): 73 s on 4 vCPUs (Intel Xeon).", "r²SCAN single point with electric field gradients on a coarser k-mesh as a check (8 atoms, 1,372 k-points): 46 s on 4 vCPUs (Intel Xeon).", "r²SCAN single point (8 atoms, 726 k-points): 24 s on 4 vCPUs (AMD EPYC).", "Together these used 9.5 vCPU-minutes."]}}